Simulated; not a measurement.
{"formula": "Rb2U3ZrO12", "space_group": "R-3m", "property": "effective masses", "method": {"name": "r²SCAN without spin–orbit coupling or phonons, as the bare bands' conductivity masses, averaged over each edge's carriers at 300 K", "program": "The DFT code and BoltzTraP2 26.3.1"}, "notes": ["A carrier's mass is the harmonic mean over directions.", "The distance to the next band is the least at one k-point, among the states within 0.1 eV of the edge.", "A density-of-states mass gives the effective density of states at 300 K, and can lie under the conductivity mass where a band isn't parabolic.", "Values are capped at 50 mₑ. A heavier mass is only rough, and the interpolation's noise can make it far too light.", "In reality an actinide's 5f bands are much changed by spin–orbit coupling and by correlation, which are left out, so the figures for any edge that is made of them are only a rough guide.", "Coordinates of k are in the reciprocal axes of the conventional cell.", "The remaining notes are on the crystal's structure and ground state.", "Where empty 5f levels set the gap, that in r²SCAN can be far narrower than a hybrid functional's, and we haven't tested it against measurement.", "With spin–orbit coupling a gap in r²SCAN is usually too narrow, so it needn't be nearer the real one than the gap without."], "caution": "Some of these results are doubtful; see the notes after them.", "values": {"electron_mass_mₑ": 17, "electron_masses_by_direction_mₑ": {"in the ab plane": 11, "along c": "over 50"}, "electron_density_of_states_mass_mₑ": 13, "effective_density_of_conduction_states_at_300_K_per_cm3": 1.2e+21, "conduction_bottom_at": "zone-boundary point k = (0, 0, 1.5)", "distance_to_the_next_conduction_band_eV": 0.02, "hole_mass_mₑ": 2.6, "hole_masses_by_direction_mₑ": {"in the ab plane": 8.4, "along c": 1.1}, "hole_density_of_states_mass_mₑ": 7.2, "effective_density_of_valence_states_at_300_K_per_cm3": 4.9e+20, "valence_top_at": "Γ", "distance_to_the_next_valence_band_eV": 0.05}, "structure": {"cell": {"a": 7.91, "c": 18.551}, "sites": [["Rb", "6c", 0, 0, 0.3723], ["U", "9d", 0.5, 0, 0.5], ["Zr", "3a", 0, 0, 0], ["O", "18h", 0.1277, 0.8723, 0.1905], ["O", "18h", 0.1263, 0.8737, 0.9369]], "relaxed_in": "r²SCAN", "starting_structure": "a calculated one from the Alexandria database"}, "ground_state": {"method": "r²SCAN", "program": "dft", "energy_above_hull_meV_per_atom": 44, "magnetic_order": "none"}, "notes_on_the_results": {"notes": ["Electrons, whose edge lies at the zone-boundary point k = (0, 0, 1.5): 11.3 mₑ in the ab plane and 610 along c, with a harmonic mean of 16.8. Their density-of-states mass, with all bands and valleys, is 12.9 mₑ. At the edge's own wavevector, the next band lies 0.20 eV higher. Among the states within 0.1 eV of the edge, that vertical distance falls to about 0.02 eV."], "on_the_method": {"known_error": "We have no test on bands as narrow as its electrons', whose masses depend strongly on the functional, and whose real carriers often hop as small polarons."}}, "run_times": {"this_property": ["r²SCAN single point with band energies, 2 runs (18 atoms, 3×3×3 k-mesh): 11 s (bands at 1 k-point) and 17 s (bands at 28 k-points) on 4 vCPUs (Intel Xeon).", "r²SCAN single point with band energies, 4 runs (18 atoms, 3×3×3 k-mesh): from 18 s (bands at 171 k-points) to 38 s (bands at 320 k-points) on 16 vCPUs (Intel Xeon), summing to 1.8 min.", "BoltzTraP2, band interpolation and Boltzmann transport (18 atoms, 9 bands, 413 irreducible k-points): 7 s on 4 vCPUs (AMD EPYC).", "Together these used 31 vCPU-minutes."]}}